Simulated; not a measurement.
{"formula": "FeCoAlSi", "space_group": "F-43m", "property": "band gap", "method": {"name": "HSE06, without phonons or spin–orbit coupling", "program": "dft", "known_error": "In our tests HSE06 closed several narrow gaps, of up to 0.3 eV, and an optical one of 0.75 eV. A zero can also be false where the real crystal has a lower symmetry."}, "notes": ["The remaining notes are on the crystal's structure and ground state.", "r²SCAN puts the magnetic metals Cr, Fe and Co too low in energy beside many of their compounds, so one that has been made can seem unstable, most of all where that element is among its competing phases.", "r²SCAN can give a metal moments that are too large, or that the real one lacks, and can choose the wrong order."], "caution": "The crystal's structure or ground state is in some doubt; see the notes after the results.", "structure": {"cell": {"a": 5.549}, "sites": [["Fe", "4a", 0, 0, 0], ["Co", "4b", 0.5, 0.5, 0.5], ["Al", "4c", 0.25, 0.25, 0.25], ["Si", "4d", 0.75, 0.75, 0.75]], "relaxed_in": "r²SCAN", "starting_structure": "a calculated one from the Alexandria database"}, "values": {"band_gap_eV": 0.0, "sizes_of_the_largest_moments_within_atomic_spheres_μB": {"Fe": 1.25, "Co": 0.97}}, "ground_state": {"method": "r²SCAN", "program": "dft", "energy_above_hull_meV_per_atom": 20, "band_gap_eV": 0.0, "magnetic_order": "antiferromagnetic"}, "notes_on_the_results": {"notes": ["The remaining notes are on the crystal's structure and ground state.", "In its magnetic order, a distortion strains the crystal by up to 0.7%, which is averaged out in the structure that is given."]}, "run_times": {"this_property": ["HSE06 single point with band energies (8 atoms, 245 k-points, bands at 9 k-points, spin-polarised): 44 s on 16 vCPUs (AMD EPYC).", "HSE06 single point (8 atoms, 245 k-points, spin-polarised): 23 s on 16 vCPUs (AMD EPYC).", "Together these used 18 vCPU-minutes."]}}